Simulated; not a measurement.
{"formula": "MgRh2Ir", "space_group": "Cmmm", "property": "plasma frequency and Fermi velocity", "method": {"name": "r²SCAN", "program": "The DFT code and BoltzTraP2 26.3.1", "known_error": "In our tests on 28 metals, its plasma frequencies missed the measured ones by 13% in the median and were mostly too high, most of all in the magnets Fe and FeSn, at 1.7 and 2.6 times the measured."}, "notes": ["BoltzTraP2 interpolated the bands from 1458 irreducible k-points. The sums over the Fermi surface are at 300 K, without spin–orbit coupling. The plasma frequency is Drude's, unscreened. All electrons are taken to have one mean free path λ, which isn't calculated. Correlations that make electrons heavier are left out."], "caution": "The crystal's structure or ground state is in some doubt; see the notes after the results.", "structure": {"cell": {"a": 5.472, "b": 7.574, "c": 2.743}, "sites": [["Mg", "2a", 0, 0, 0], ["Rh", "4f", 0.25, 0.25, 0.5], ["Ir", "2b", 0.5, 0, 0]], "relaxed_in": "r²SCAN", "starting_structure": "a calculated one from the Alexandria database"}, "values": {"plasma_frequency_eV": 6.73, "rms_fermi_velocity_1e5_m_per_s": 5.74, "resistivity_times_mean_free_path_1e-16_ohm_m2": 6.81, "lowest_plasma_frequency_eV": 5.85, "highest_plasma_frequency_eV": 8.07, "resistivity_times_mean_free_path_along_best_axis_1e-16_ohm_m2": 5.02, "resistivity_times_mean_free_path_along_worst_axis_1e-16_ohm_m2": 8.35}, "ground_state": {"method": "r²SCAN", "program": "dft", "energy_above_hull_meV_per_atom": 17, "magnetic_order": "none"}, "notes_on_the_results": {"notes": ["The plasma frequency is 8.07 eV along c, 6.04 along b and 5.85 along a, with a root mean square of 6.73. On their own k-mesh, these sums have 0.75 states per eV and atom at the Fermi level.", "The resistivity times λ is 5.02 × 10⁻¹⁶ Ω m² along c, 8.23 along b and 8.35 along a, with a harmonic mean of 6.81.", "The remaining notes are on the crystal's structure and ground state.", "Learned potentials relaxed some other structures of this formula and put them higher, and DFT didn't calculate them, so one may still be lower."]}, "run_times": {"this_property": ["r²SCAN single point with band energies, 4 runs (4 atoms, 784 k-points): from 12 s (bands at 230 k-points) to 16 s (bands at 320 k-points) on 4 vCPUs (AMD EPYC), summing to 59 s.", "r²SCAN single point with band energies (4 atoms, 784 k-points, bands at 1,458 k-points): 10 s on 16 vCPUs (AMD EPYC).", "BoltzTraP2, band interpolation and Boltzmann transport, 3 runs (4 atoms, 8 bands): from 20 s (553 irreducible k-points) to 33 s (1,458 irreducible k-points) on 4 vCPUs (AMD EPYC), summing to 75 s.", "Together these used 12 vCPU-minutes."]}}